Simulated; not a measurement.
{"formula": "KRh2Se4", "space_group": "P2/m", "property": "Bader charges", "method": {"name": "r²SCAN+rVV10, with Bader's analysis of the density", "program": "our DFT code", "known_error": "In our tests on over 100 crystals, our DFT code's and VASP's mean charges of an element differed by 0.01 e in the median, and by about 0.3 e at most, in perchlorates, where our DFT code's match a calculation with all the electrons."}, "notes": ["A Bader charge is not an oxidation state: in a salt it's usually smaller, and in an alloy it also counts how the atoms share the space.", "Our own script averages the atoms' charges, and gives any maximum of the density on a bond between two like atoms of a non-metal or metalloid to those atoms.", "Electrons between the atoms, as in an electride, count as an atom's unless the density has a maximum there."], "structure": {"cell": {"a": 6.144, "b": 3.751, "c": 7.63, "beta": 90.99}, "sites": [["K", "1a", 0, 0, 0], ["Rh", "1c", 0, 0, 0.5], ["Rh", "1h", 0.5, 0.5, 0.5], ["Se", "2m", 0.3493, 0, 0.6758], ["Se", "2n", 0.1547, 0.5, 0.3284]], "relaxed_in": "r²SCAN+rVV10", "starting_structure": "a calculated one, made by putting other elements into a structure from the Materials Project or the Crystallography Open Database and relaxing it with the learned potential PET-OMat"}, "values": {"mean_charges_e": {"K": 0.81, "Rh": 0.35, "Se": -0.38}, "mean_basin_volumes_Å3": {"K": 22.9, "Rh": 15.3, "Se": 29.0}}, "ground_state": {"method": "r²SCAN+rVV10", "program": "our DFT code", "energy_above_hull_meV_per_atom": 72, "magnetic_order": "none"}, "notes_on_the_results": {"notes": ["The basins leave out 4% of the cell, where the density is under 0.001 electrons per bohr³."]}, "run_times": {"this_property": ["Our DFT code, r²SCAN+rVV10 single point with Bader charges (7 atoms, 500 k-points): 15 s on 16 vCPUs (Intel Xeon)."]}}